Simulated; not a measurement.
{"formula": "ScPtZn4", "space_group": "Pmma", "property": "relaxed structure and formation energy", "method": {"name": "r²SCAN", "program": "dft", "known_error": "On alloys and other crystals with few anions or none in our tests, it missed measured formation enthalpies by 0.05 eV per atom and volumes by 1.5% on average. Its competing phases and elements may have used any of our builds. Put on one zero, their energies agreed within 0.13 meV per atom in nine of ten, but about one magnetic run in fifty ended in another state."}, "notes": ["A learned potential took the relaxation's first steps, and DFT finished it. No distortion of lower symmetry was looked for, except any that an order of spins or orbitals brings, so the crystal may be unstable against one.", "The values with spin–orbit coupling rest on a further run, with no atom moved. All the others leave it out.", "The hull is built from a list of measured and predicted phases of these elements, in the same method. Most of those were relaxed by a learned potential and then loosely by DFT, which in a few left the potential's cell as it was.", "In our tests the cohesive energies of 22 transition metals missed by 0.4 eV per atom on average, and a compound carries its elements' errors in proportion.", "The states at the Fermi level are averaged over about 0.1 eV.", "A label such as Zn1 counts that element's sites, in the structure's order.", "The formation energy is relative to hcp Sc (ferromagnetic in r²SCAN, unlike the real metal; the moments lower that metal by about 40 meV per Sc atom), fcc Pt and hcp Zn.", "Our list of phases has no other structure of this formula, so none was compared."], "values": {"formation_energy_eV_per_atom": -0.46, "energy_above_hull_meV_per_atom": 84, "cohesive_energy_eV_per_atom": 3.06, "band_gap_eV": 0.0, "states_at_fermi_level_per_eV_per_atom": 0.4, "unenhanced_sommerfeld_coefficient_mJ_per_K2_per_mol_of_atoms": 0.94, "density_g_per_cm3": 8.46, "volume_Å3_per_atom": 16.4, "magnetic_order": "none", "formation_energy_with_spin_orbit_eV_per_atom": -0.451, "band_gap_with_spin_orbit_eV": 0.0, "states_at_fermi_level_with_spin_orbit_per_eV_per_atom": 0.4, "dimensions_of_bonding": 3, "is_polar": false, "nearest_neighbours_Å": {"Pt–Zn": 2.46, "Zn–Zn": 2.57, "Sc–Pt": 2.64}, "neighbours": {"Sc": "1 Pt at 2.64 Å and 12 Zn at 2.85 to 3.27 Å", "Pt": "8 Zn (2 at 2.46, 4 at 2.59 and 2 at 2.67 Å) and 1 Sc at 2.64 Å", "Zn1": "2 Pt at 2.46 Å (180° apart), 8 Zn (4 at 2.74 and 4 at 2.83 Å) and 2 Sc at 3.27 Å", "Zn2": "2 Pt at 2.67 Å, 8 Zn (4 at 2.74, 2 at 2.80 and 2 at 3.06 Å) and 2 Sc at 2.85 Å [distorted cuboctahedron]", "Zn3": "5 Zn at 2.57 to 3.06 Å, 2 Pt at 2.59 Å and 4 Sc (2 at 2.97 and 2 at 3.21 Å)"}, "shortest_distances_of_other_pairs_Å": {"Sc–Sc": 3.71, "Pt–Pt": 3.71}, "lowest_mixture_of_other_formulas": [{"formula": "ScPtZn", "space_group": "Cmcm", "share_of_atoms": 0.385, "formation_energy_eV_per_atom": -1.015, "structure_is_from": "the Materials Project"}, {"formula": "Sc2Zn17", "space_group": "R-3m", "share_of_atoms": 0.365, "formation_energy_eV_per_atom": -0.212, "structure_is_by_analogy": true}, {"formula": "Pt2Zn11", "space_group": "I-43m", "share_of_atoms": 0.25, "formation_energy_eV_per_atom": -0.306, "structure_is_by_analogy": true}], "energy_above_that_mixture_meV_per_atom": 84}, "structure": {"cell": {"a": 7.885, "b": 3.714, "c": 6.72}, "sites": [["Sc", "2e", 0.25, 0, 0.3886], ["Pt", "2e", 0.25, 0, 0.7813], ["Zn", "2a", 0, 0, 0], ["Zn", "2f", 0.25, 0.5, 0.066], ["Zn", "4j", 0.0362, 0.5, 0.6861]], "relaxed_in": "r²SCAN", "before_relaxation": {"source": "a guess, made by putting other elements into a known structure and scaling its cell", "space_group": "Pmma", "cell": {"a": 7.727, "b": 3.855, "c": 6.698}, "sites": [["Sc", "2e", 0.25, 0, 0.3932], ["Pt", "2e", 0.25, 0, 0.7821], ["Zn", "2a", 0, 0, 0], ["Zn", "2f", 0.25, 0.5, 0.0555], ["Zn", "4j", 0.051, 0.5, 0.6885]]}}, "notes_on_the_results": {"notes": ["No lower state came from starting with parallel or opposed spins."]}, "run_times": {"relaxation_and_ground_state": ["The learned potential PET-MAD, first guess at the structure, which DFT may not use (12 atoms): 8 s on 4 vCPUs (AMD EPYC).", "r²SCAN single point, 8 runs (12 atoms): from 12 s (192 k-points, light settings) to 44 s (168 k-points, spin-polarised, light settings) on 4 vCPUs (Intel Xeon), summing to 2.8 min.", "r²SCAN single point, 5 runs: from 9 s (12 atoms, 480 k-points) to 20 s (24 atoms, 84 k-points, spin-polarised, light settings) on 16 vCPUs (Intel Xeon), summing to 78 s.", "r²SCAN relaxation, 2 runs (12 atoms): 10 s (200 k-points, 8 steps) and 14 s (480 k-points, 5 steps) on 16 vCPUs (Intel Xeon).", "r²SCAN single point with band energies (12 atoms, 240 k-points, bands at 204 k-points): 13 s on 16 vCPUs (Intel Xeon).", "r²SCAN single point with density of states (12 atoms, 108 k-points, 864-point k-mesh for the density of states): 10 s on 16 vCPUs (Intel Xeon).", "r²SCAN+SOC single point with density of states (12 atoms, 108 k-points, 864-point k-mesh for the density of states): 38 s on 16 vCPUs (Intel Xeon).", "Together these used 55 vCPU-minutes."]}}